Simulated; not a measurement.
{"formula": "GaNbF6", "space_group": "R-3", "property": "phonon spectrum", "method": {"name": "harmonic phonons by finite displacements in r²SCAN", "program": "Our DFT code for the forces and phonopy 4.13 for the interpolation, with our own scripts for the force constants and sums", "known_error": "In our tests of r²SCAN, 11 of 136 crystals with a measured structure had an imaginary mode, and in 7 crystals whose lowest mode was at 20i to 73i cm⁻¹, VASP's lay within 9 cm⁻¹ of it."}, "notes": ["The force constants are from frozen waves at 4 distinct wavevectors, on a superlattice that is at least 10 Å across.", "The LO–TO splitting is from Born charges and ε∞ found by perturbation theory in our DFT code with r²SCAN.", "The optical frequencies at Γ are without the shift of the longitudinal modes.", "The zone's boundary is listed only where a wave doubles the cell.", "The dispersion's lines are in the reciprocal axes of the conventional cell, and run from Γ up to the wave that doubles the primitive cell. A point with * is interpolated, which is least sure for the lowest branches, and can make a real mode imaginary. At ζ = 0 the longitudinal modes have their shift for that direction.", "A negative frequency is an imaginary one.", "Wavevectors q are in the reciprocal axes of the conventional cell.", "The remaining notes are on the crystal's structure and ground state.", "The gap of a halide in r²SCAN is typically 25 to 35% too narrow, by our tests."], "caution": "Some of these results are doubtful; see the notes after them.", "values": {"has_imaginary_modes": true, "most_imaginary_frequency_cm-1": -40, "most_imaginary_at": "q = (0, 1/2, 1)", "highest_frequency_cm-1": 697, "optical_frequencies_at_gamma_cm-1": [-33, 53, 53, 63, 63, 99, 109, 113, 113, 209, 209, 226, 261, 261, 271, 540, 540, 551, 551, 583, 660], "highest_longitudinal_frequency_at_gamma_cm-1": 696, "frequencies_at_zone_boundary_cm-1": {"q = (0, 1/2, 1)": [-40, -26, 19, 29, 48, 50, 55, 66, 75, 105, 116, 127, 214, 231, 240, 255, 262, 269, 544, 562, 567, 571, 596, 659], "q = (1/2, 0, 1/2)": [-21, 22, 43, 43, 51, 56, 56, 67, 105, 121, 127, 140, 228, 231, 240, 249, 253, 262, 530, 535, 576, 584, 653, 658], "q = (0, 0, 3/2)": [32, 32, 33, 33, 51, 62, 62, 62, 121, 121, 131, 153, 217, 217, 240, 256, 256, 275, 529, 529, 565, 565, 659, 697]}, "dispersion_cm-1": {"(ζ, 0, 0)": {"ζ = 0": [-33, 0, 0, 0, 53, 63, 63, 86, 99, 109, 113, 119, 209, 226, 236, 261, 261, 271, 540, 540, 551, 583, 659, 659], "ζ = 3/8*": [-18, 24, 29, 42, 43, 53, 60, 65, 100, 116, 122, 135, 220, 231, 235, 254, 258, 263, 533, 539, 571, 580, 649, 660], "ζ = 3/4*": [-12, 25, 34, 44, 52, 57, 62, 67, 100, 118, 123, 137, 216, 232, 236, 256, 260, 270, 529, 539, 562, 586, 654, 659], "ζ = 9/8*": [-8, 34, 36, 40, 47, 59, 63, 69, 113, 119, 123, 143, 215, 221, 239, 258, 260, 272, 529, 535, 563, 569, 659, 681], "ζ = 3/2": [-40, -26, 19, 29, 48, 50, 55, 66, 75, 105, 116, 127, 214, 231, 240, 255, 262, 269, 544, 562, 567, 571, 596, 659]}, "(ζ, ζ, 0)": {"ζ = 0": [-33, 0, 0, 0, 53, 63, 63, 86, 99, 109, 113, 119, 209, 226, 236, 261, 261, 271, 540, 540, 551, 583, 659, 659], "ζ = 1/6*": [-18, 15, 22, 39, 46, 49, 65, 66, 101, 110, 122, 131, 218, 226, 237, 255, 263, 264, 531, 541, 569, 581, 652, 661], "ζ = 1/4*": [-13, 17, 32, 37, 40, 54, 59, 66, 97, 112, 127, 136, 223, 228, 236, 254, 258, 264, 529, 540, 578, 581, 639, 660], "ζ = 1/3*": [-25, 21, 30, 35, 46, 51, 58, 62, 90, 111, 126, 134, 222, 228, 238, 255, 258, 265, 528, 546, 577, 587, 616, 660], "ζ = 1/2": [-40, -26, 19, 29, 48, 50, 55, 66, 75, 105, 116, 127, 214, 231, 240, 255, 262, 269, 544, 562, 567, 571, 596, 659]}, "(0, 0, ζ)": {"ζ = 0": [0, 0, 0, 53, 53, 63, 63, 99, 105, 113, 113, 160, 209, 209, 242, 261, 261, 271, 540, 540, 551, 551, 660, 696], "ζ = 3/8*": [11, 11, 19, 51, 51, 62, 62, 88, 114, 114, 114, 159, 210, 210, 242, 261, 261, 272, 537, 537, 555, 555, 659, 696], "ζ = 3/4*": [21, 21, 35, 44, 44, 62, 62, 76, 117, 117, 124, 157, 213, 213, 241, 259, 259, 273, 532, 532, 560, 560, 659, 696], "ζ = 9/8*": [28, 28, 37, 37, 46, 62, 62, 66, 120, 120, 129, 154, 216, 216, 241, 257, 257, 275, 530, 530, 564, 564, 659, 697], "ζ = 3/2": [32, 32, 33, 33, 51, 62, 62, 62, 121, 121, 131, 153, 217, 217, 240, 256, 256, 275, 529, 529, 565, 565, 659, 697]}}, "density_of_states": {"bin_width_cm-1": 40, "percent_of_modes": [11, 18, 9, 8, 0, 12, 13, 0, 0, 0, 0, 0, 0, 9, 8, 2, 6, 0], "percent_imaginary": 4.0}, "mean_frequency_cm-1": null, "zero_point_energy_meV_per_atom": null, "vibrational_entropy_J_per_K_mol_atoms": null, "isochoric_heat_capacity_J_per_K_mol_atoms": null}, "structure": {"cell": {"a": 5.301, "c": 17.338}, "sites": [["Ga", "3a", 0, 0, 0], ["Nb", "3b", 0, 0, 0.5], ["F", "18f", -0.0034, 0.2902, 0.5643]], "relaxed_in": "r²SCAN", "starting_structure": "a calculated one, made by putting other elements into a structure from the Materials Project or the Crystallography Open Database and relaxing it with the learned potential PET-OMat"}, "ground_state": {"method": "r²SCAN", "program": "our DFT code", "energy_above_hull_meV_per_atom": 74, "magnetic_order": "none"}, "repeats": [{"of": "harmonic phonons", "report": ["Where the record gives no value, any figure that this repeat has for it isn't a value either.", "VASP repeated the harmonic phonons with r²SCAN, on our DFT code's structure, at all its wavevectors. The Born charges and ε∞ are our DFT code's.", "Stability of the harmonic phonons in r²SCAN: there are imaginary modes at 3 of the 4 wavevectors that were calculated. The lowest mode is 38i cm⁻¹ at q = (0, 1/2, 1). It has 62% of its kinetic energy on Ga, 26% on F and 12% on Nb. Ga moves furthest. So the crystal would distort at 0 K, unless zero-point motion prevents it. Heat can make such a structure stable, which harmonic phonons can't show. Here q is in the reciprocal axes of the conventional cell.", "At Γ the optical modes are at 31i, 54 (×2), 62 (×2), 98, 109, 113 (×2), 210 (×2), 226, 261 (×2), 271, 540 (×2), 551 (×2), 583 and 660 cm⁻¹. That is without the field of a longitudinal wave, with which the highest is 697 cm⁻¹. No mode elsewhere is higher.", "On the zone's boundary, where a wave doubles the cell, the lowest mode at each point is 38i cm⁻¹ at q = (0, 1/2, 1), 22i cm⁻¹ at q = (1/2, 0, 1/2) and 31 cm⁻¹ at q = (0, 0, 3/2).", "The following don't count as values, since they need every mode to be real. With every imaginary mode, which is 3.9% of all, taken as a real one of the same size, the sums over the zone give a mean frequency of 241 cm⁻¹, a zero-point energy of 44.9 meV per atom, and at 298 K an entropy of 36.3 and a heat capacity of 21.2 J/(K·mol of atoms). The lowest gap in the spectrum runs from 161 to 210 cm⁻¹.", "For this check both codes moved the atoms by about 0.025 Å, and not the first run's 0.003, so our test by energy that the electrons kept their state is looser. VASP's energy at rest isn't tested, since the codes' energies can't be compared.", "VASP repeated the forces on our DFT code's structure. VASP finds a mode of 38i cm⁻¹ at q = (0, 1/2, 1), so it gives no value that needs every mode to be real."], "run_times": {"this_calculation": ["Our DFT code, r²SCAN single point, 42 runs: from 19 s (8 atoms, 128 k-points) to 41 s (16 atoms, 64 k-points) on 4 vCPUs (AMD EPYC), summing to 23 min.", "phonopy, phonon spectrum and thermal properties from given force constants (8 atoms): 3 s on 4 vCPUs (AMD EPYC)."]}}], "notes_on_the_results": {"notes": ["There are imaginary modes at 3 of the 4 wavevectors that were calculated. The lowest calculated mode is 40i cm⁻¹ at q = (0, 1/2, 1). It has 64% of its kinetic energy on Ga, 25% on F and 11% on Nb. Ga moves furthest. So the crystal would distort at 0 K, unless zero-point motion prevents it. Heat can make such a structure stable, which harmonic phonons can't show.", "The sums over the modes don't count as values, since they need every mode to be real. With every imaginary mode, which is 4.0% of all, taken as a real one of the same size, the sums over the zone give a mean frequency of 241 cm⁻¹, a zero-point energy of 44.9 meV per atom, and at 298 K an entropy of 36.3 and a heat capacity of 21.2 J/(K·mol of atoms). The lowest gap in the spectrum runs from 160 to 209 cm⁻¹."]}, "run_times": {"this_property": ["Our DFT code, r²SCAN single point, 43 runs: from 7 s (8 atoms, 128 k-points) to 37 s (16 atoms, 64 k-points) on 4 vCPUs (AMD EPYC), summing to 18 min.", "Our DFT code, r²SCAN DFPT permittivity and Born charges with their ground state (8 atoms, 81 k-points, further k-points of its own for the field's response): 29 s on 4 vCPUs (Intel Xeon 6975P-C).", "phonopy, phonon spectrum and thermal properties from given force constants (8 atoms): 3 s on 4 vCPUs (AMD EPYC).", "phonopy, phonon density of states from given force constants (8 atoms): 3 s on 4 vCPUs (AMD EPYC).", "phonopy, phonon dispersion from given force constants (8 atoms): 2 s on 4 vCPUs (AMD EPYC).", "Together these used 73 vCPU-minutes."]}}